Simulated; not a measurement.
{"material": "amorphous B₇₉H₂₁ at 2.134 g/cm³", "family": "covalent amorphous films", "design": {"base": "B", "second": "H", "second_percent": 21, "third": null, "third_percent": 0, "fourth": null, "fourth_percent": 0, "packing": 97}, "nominal_atomic_percent": {"B": 79.0, "H": 21.0}, "method": "One cell of this glass, which learned potentials quenched from the melt and DFT then relaxed. One cell's values scatter about the glass's. Springs hindered gas molecules from forming while it was hot, and where there is Si they also hinder any O from bonding to C or H. The density is an input. So fast a quench leaves far more dangling bonds than a real film has, and the composition may really crystallise or unmix. VASP then calculated the cells in r²SCAN+rVV10 at one k-point, without spin. A cell counts as relaxed if no force is over 0.15 eV/Å. A learned potential proposes how the ions follow a strain or a field, and directions in which it slides are pinned. That can leave one cell's modulus a fifth too high. The moduli are Voigt's averages, an upper bound. Neighbours are counted within 0.4 Å of the sum of their covalent radii but not across four-membered rings, and their means are over the atoms other than hydrogen. The mean bond length averages each kind of bond's median, and leaves out bonds to hydrogen. The formation energy is from the elements' crystals and molecules, whose runs had their own cutoff and k-meshes, with no correction. The electrons' responses are plain r²SCAN's. The spectrum is of independent electrons on a finer mesh, with the empty bands raised by HSE06's shift. The index is at 633 nm, from ε∞ in a finite field, with that spectrum's dispersion. A defect's absorption can pull a cell's index below √ε∞.", "check_against_measurements": {"summary": "Against measurements on deposited films, at their measured densities, this method's mean error, and its root-mean-square error in a change, were: Young's modulus 15% high and 31% (9 cases, and 4 with no value); index 31% high and 76% (10 cases, and 7 with no value); dielectric constant κ 4% low and 23% (13 cases, and 1 with no value). Over amorphous materials of all sorts, they were 1% high and 2% for 50 bond lengths, and 1% high and 13% for 53 coordination numbers. The index did no better than predicting no change. No formation energy or thermal conductivity was compared.", "properties": {"Young's modulus": {"bar": "missed, with an error in a change of 31%, against a bar of 22% and 143% for predicting no change", "least_change_taken_as_resolved": "37%"}, "dielectric constant κ": {"bar": "missed, with an error in a change of 23%, against a bar of 15% and 40% for predicting no change", "least_change_taken_as_resolved": "27%"}, "mean bond length": {"bar": "missed, with an error in a change of 2.7% among films, against a bar of 2% and 22% for predicting no change", "least_change_taken_as_resolved": "4%"}, "mean coordination number": {"bar": "missed, with an error in a change of 13% (15% among films), against a bar of 10% and 69% for predicting no change", "least_change_taken_as_resolved": "17%"}}, "failed": {"refractive index": "an error in a change of 76%, against a bar of 3.5% and 18% for predicting no change"}}, "caution": "Some of these results are doubtful; see the notes after them.", "atoms_in_the_cell": {"B": 92, "H": 24}, "density_g_per_cm3": 2.134, "mean_coordination": 6.185, "mean_bond_length_angstrom": 1.765, "formation_energy_ev_per_atom": 0.144, "pressure_gpa": 10.431, "failures": ["It gave no elastic constants. They came out unstable, which this method's noise can cause."], "structure_from_the_learned_potential": {"cubic_cell_side_angstrom": 9.255, "positions_angstrom": {"B": [[5.593, 2.352, 7.182], [8.005, 1.26, 8.826], [1.656, 2.521, 8.746], [3.405, 2.316, 8.902], [2.927, 7.156, 8.489], [0.132, 5.407, 3.63], [5.998, 3.267, 5.44], [1.522, 5.229, 2.222], [0.331, 8.124, 7.091], [5.81, 5.991, 6.376], [2.874, 4.241, 1.695], [8.302, 7.053, 6.034], [1.12, 8.346, 4.312], [4.351, 3.497, 6.394], [9.037, 6.98, 4.351], [3.985, 8.107, 3.406], [6.946, 4.337, 8.802], [7.988, 7.934, 0.855], [0.35, 2.58, 3.673], [4.747, 7.278, 1.908], [2.778, 3.038, 5.972], [5.013, 6.834, 3.599], [0.018, 1.055, 4.508], [0.245, 6.399, 7.361], [9.128, 4.733, 1.965], [0.873, 7.373, 8.613], [8.018, 3.874, 7.423], [7.629, 0.328, 4.503], [4.312, 4.267, 2.599], [0.984, 0.364, 1.237], [2.569, 1.089, 7.997], [0.545, 7.853, 1.004], [1.002, 2.151, 1.056], [5.322, 5.635, 2.473], [2.589, 2.728, 1.05], [7.387, 8.766, 6.069], [2.63, 6.846, 5.813], [5.159, 4.653, 8.946], [3.437, 6.814, 0.799], [3.302, 7.935, 6.98], [7.472, 5.521, 6.768], [1.775, 8.376, 6.043], [9.117, 2.952, 1.978], [0.182, 3.958, 4.728], [2.91, 1.744, 4.884], [1.216, 3.846, 1.249], [9.241, 3.372, 6.346], [3.32, 6.635, 4.317], [8.68, 1.454, 1.189], [2.777, 4.568, 3.449], [4.409, 5.269, 4.004], [8.635, 0.297, 7.367], [4.505, 5.088, 7.266], [7.192, 2.529, 6.483], [7.513, 7.846, 4.572], [0.502, 1.224, 8.971], [1.337, 8.977, 9.001], [3.18, 8.001, 1.921], [1.798, 6.153, 3.514], [1.622, 5.626, 6.564], [3.723, 1.47, 1.297], [7.35, 8.944, 8.724], [2.356, 5.508, 0.665], [1.752, 1.622, 3.635], [2.321, 7.711, 3.336], [1.583, 0.605, 5.173], [1.363, 2.866, 7.102], [3.148, 6.096, 7.241], [3.938, 0.676, 9.069], [7.4, 0.342, 1.064], [1.495, 4.146, 5.883], [4.228, 5.216, 1.007], [8.815, 8.957, 1.963], [1.745, 5.907, 8.341], [2.878, 8.802, 8.498], [7.757, 4.007, 5.817], [0.811, 7.044, 5.804], [5.784, 3.055, 9.019], [5.005, 4.715, 5.476], [4.401, 3.358, 8.055], [6.643, 5.052, 5.207], [2.831, 0.028, 1.037], [2.18, 1.311, 2.052], [8.473, 3.821, 3.273], [2.03, 3.33, 4.345], [7.19, 2.625, 8.206], [1.806, 6.922, 1.793], [8.77, 8.624, 3.606], [2.211, 1.458, 6.458], [8.046, 1.161, 5.981], [0.444, 1.477, 6.288], [6.071, 5.759, 8.018]], "H": [[5.019, 0.305, 8.825], [4.327, 8.416, 6.636], [5.52, 7.084, 6.085], [6.332, 7.397, 4.111], [7.515, 4.693, 0.494], [4.862, 3.231, 2.676], [5.564, 7.862, 1.304], [6.757, 0.867, 3.905], [4.329, 9.135, 3.862], [7.393, 7.003, 1.248], [6.296, 8.674, 8.313], [7.319, 3.638, 3.351], [8.594, 5.493, 1.263], [5.695, 2.488, 0.787], [5.876, 2.61, 4.46], [4.643, 1.495, 2.029], [7.964, 7.8, 8.804], [6.393, 0.619, 1.614], [4.003, 1.454, 4.56], [5.269, 1.224, 7.012], [6.951, 5.475, 4.175], [6.452, 5.405, 2.229], [6.039, 6.784, 8.597], [6.284, 8.741, 6.47]]}}, "structure_relaxed_by_dft": {"cubic_cell_side_angstrom": 9.255, "positions_angstrom": {"B": [[5.586, 2.316, 7.225], [7.989, 1.231, 8.785], [1.631, 2.493, 8.72], [3.373, 2.333, 8.919], [2.907, 7.15, 8.502], [0.095, 5.362, 3.599], [6.032, 3.304, 5.393], [1.526, 5.215, 2.267], [0.355, 8.13, 7.132], [5.86, 5.99, 6.399], [2.863, 4.227, 1.727], [8.341, 7.094, 6.042], [1.135, 8.373, 4.313], [4.345, 3.493, 6.412], [9.148, 7.035, 4.352], [3.985, 8.134, 3.448], [6.962, 4.266, 8.837], [7.991, 7.91, 0.789], [0.326, 2.608, 3.647], [4.781, 7.385, 1.984], [2.776, 3.043, 5.968], [4.844, 6.757, 3.591], [9.25, 1.046, 4.459], [0.188, 6.374, 7.353], [9.11, 4.754, 1.938], [0.872, 7.363, 8.592], [8.018, 3.857, 7.413], [7.626, 0.35, 4.418], [4.331, 4.265, 2.582], [0.965, 0.376, 1.23], [2.535, 1.057, 8.051], [0.568, 7.838, 1.004], [0.969, 2.127, 1.057], [5.298, 5.658, 2.422], [2.525, 2.743, 1.055], [7.334, 8.816, 6.023], [2.667, 6.849, 5.839], [5.198, 4.618, 8.964], [3.469, 6.838, 0.848], [3.364, 7.889, 6.991], [7.525, 5.508, 6.785], [1.833, 8.422, 6.06], [9.061, 2.966, 1.928], [0.084, 3.971, 4.718], [2.889, 1.724, 4.899], [1.201, 3.81, 1.321], [9.207, 3.29, 6.275], [3.271, 6.658, 4.325], [8.661, 1.441, 1.138], [2.809, 4.483, 3.457], [4.338, 5.228, 4.03], [8.592, 0.244, 7.266], [4.533, 5.083, 7.282], [7.125, 2.502, 6.454], [7.553, 7.847, 4.579], [0.494, 1.2, 8.955], [1.379, 8.986, 8.974], [3.219, 8.055, 1.941], [1.695, 6.26, 3.481], [1.624, 5.614, 6.564], [3.697, 1.531, 1.309], [7.317, 8.91, 8.685], [2.438, 5.541, 0.648], [1.722, 1.668, 3.629], [2.317, 7.752, 3.341], [1.557, 0.594, 5.112], [1.25, 2.881, 7.136], [3.182, 6.083, 7.246], [3.987, 0.7, 9.102], [7.389, 0.325, 1.035], [1.45, 4.113, 5.884], [4.225, 5.152, 1.01], [8.811, 8.922, 1.926], [1.736, 5.883, 8.348], [2.976, 8.779, 8.618], [7.746, 3.979, 5.798], [0.851, 7.067, 5.852], [5.788, 3.003, 9.03], [5.023, 4.716, 5.483], [4.415, 3.318, 8.063], [6.661, 5.067, 5.195], [2.839, 0.072, 1.088], [2.154, 1.319, 2.049], [8.411, 3.808, 3.227], [2.032, 3.296, 4.356], [7.172, 2.586, 8.173], [1.826, 6.943, 1.788], [8.779, 8.635, 3.58], [2.149, 1.33, 6.465], [8.006, 1.17, 5.937], [0.393, 1.459, 6.265], [6.092, 5.742, 8.043]], "H": [[5.12, 0.466, 8.953], [4.386, 8.41, 6.707], [5.593, 7.084, 6.082], [6.501, 7.4, 4.106], [7.581, 4.575, 0.518], [4.922, 3.254, 2.652], [5.652, 7.965, 1.461], [6.749, 0.847, 3.791], [4.366, 9.116, 3.975], [7.378, 6.966, 1.136], [6.279, 8.612, 8.247], [7.256, 3.629, 3.303], [8.714, 5.578, 1.2], [5.7, 2.446, 0.803], [5.901, 2.676, 4.398], [4.61, 1.562, 2.047], [7.992, 7.803, 8.747], [6.385, 0.606, 1.585], [3.989, 1.394, 4.629], [5.239, 1.196, 7.037], [6.964, 5.529, 4.17], [6.453, 5.475, 2.238], [6.067, 6.762, 8.638], [6.204, 8.784, 6.332]]}}, "notes_on_the_results": {"known_limit": "A later test found that the cells of amorphous B₇₉H₂₁ at 2.134 g/cm³ (a packing of 97) have partly unmixed. On average, B is 98% of the atoms in a cell's richer half and 60% in the other, where a random mix would give about 85% and 73%. The means over the cells may therefore depend on their size, and needn't be a uniform film's. "}, "run_times": ["melt and quenches on learned NEPs in LAMMPS, and an anneal on PET-MAD-S 1.6, 6 runs (116 to 118 atoms): 4,624 to 6,847 s each on 4 vCPUs (AMD EPYC, Intel Xeon).", "r²SCAN+rVV10 relaxation in VASP, 6 runs (116 to 118 atoms): 269 to 852 s each on 16 vCPUs (AMD EPYC, Intel Xeon).", "r²SCAN response to a field in VASP, with no result: 1,849 s on 16 vCPUs (AMD EPYC).", "r²SCAN+rVV10 elastic constants in VASP, with no result, 2 runs: 360 to 1,024 s each on 16 vCPUs (AMD EPYC, Intel Xeon).", "HSE06 levels in VASP, 4 runs (116 to 118 atoms): 44 to 57 s each on 16 vCPUs (AMD EPYC, Intel Xeon).", "r²SCAN optical spectrum in VASP, 4 runs (116 to 118 atoms): 133 to 246 s each on 16 vCPUs (AMD EPYC).", "r²SCAN response to a field in VASP, 3 runs (116 to 118 atoms): 540 to 994 s each on 16 vCPUs (AMD EPYC).", "r²SCAN+rVV10 force constants in VASP, 3 runs (116 to 118 atoms): 345 to 720 s each on 16 vCPUs (AMD EPYC, Intel Xeon).", "r²SCAN+rVV10 elastic constants in VASP, 4 runs (116 to 118 atoms): 666 to 948 s each on 16 vCPUs (AMD EPYC)."]}